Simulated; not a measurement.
{"formula": "LaB5O9", "space_group": "P2_1/c", "property": "spin–orbit splittings at the band edges", "method": {"name": "r²SCAN with spin–orbit coupling", "program": "dft", "known_error": "In our tests on 11 semiconductors with no atom heavier than tellurium, r²SCAN's split-off energies were typically 5% under the measured ones (in Carrier and Wei, arXiv:cond-mat/0403409), while its gaps are usually too narrow, and its spin splittings have had only one test against measurement (Sakano et al., arXiv:1205.3005)."}, "notes": ["The bands, and so the gap, were made self-consistent with spin–orbit coupling, with no atom moved.", "The crystal has an inversion, which with time reversal keeps every level twofold, so no band's spins are split.", "Coordinates of k are in the reciprocal axes of the conventional cell.", "The remaining notes are on the crystal's structure and ground state.", "The gap in r²SCAN is typically 20 to 30% too narrow, by our tests."], "values": {"r²SCAN_gap_without_the_coupling_eV": 5.42, "r²SCAN_gap_with_the_coupling_eV": 5.35, "valence_top_at": "near k = (0.42, 0, 0.33)", "conduction_bottom_at": "near k = (0.17, 0, 0)", "valence_spin_splitting_meV": 0, "valence_spin_splitting_coefficient_α_eV_Å": 0, "conduction_spin_splitting_meV": 0, "conduction_spin_splitting_coefficient_α_eV_Å": 0}, "structure": {"cell": {"a": 6.45, "b": 11.719, "c": 8.182, "beta": 105.12}, "sites": [["La", "4e", 0.2494, 0.1742, 0.3582], ["B", "4e", 0.1457, 0.0351, 0.7447], ["B", "4e", 0.1886, 0.6299, 0.9083], ["B", "4e", 0.2262, 0.7482, 0.1695], ["B", "4e", 0.2889, 0.0539, 0.0446], ["B", "4e", 0.4821, 0.5983, 0.7738], ["O", "4e", 0.0674, 0.5254, 0.8386], ["O", "4e", 0.1115, 0.7222, 0.7823], ["O", "4e", 0.1379, 0.6601, 0.0659], ["O", "4e", 0.2194, 0.5137, 0.4025], ["O", "4e", 0.2402, 0.1663, 0.0466], ["O", "4e", 0.2792, 0.0999, 0.6758], ["O", "4e", 0.4011, 0.0095, 0.1973], ["O", "4e", 0.4127, 0.699, 0.6629], ["O", "4e", 0.4161, 0.6127, 0.9302]], "relaxed_in": "r²SCAN", "starting_structure": "a measured one from the Crystallography Open Database"}, "ground_state": {"method": "r²SCAN", "program": "dft", "energy_above_hull_meV_per_atom": 0, "magnetic_order": "none"}, "notes_on_the_results": {"notes": ["Without the coupling, neither edge is a threefold level that lies clear of the other bands, so no split-off energy is given."]}, "run_times": {"this_property": ["r²SCAN+SOC single point with band energies (60 atoms, 20 k-points, with a search for the band edges over many further k-points): 51 s on 16 vCPUs (AMD EPYC)."]}}